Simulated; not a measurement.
{"material": "amorphous Hf₀.₈Si₀.₂O₂ on InGaAs₂", "family": "amorphous insulators on silicon, germanium and other cubic channels", "design": {"channel": "InGaAs2", "host": "Hf", "guest": "Si", "share": 0.2, "nitrogen": 0}, "what": "one periodic stack of amorphous Hf₀.₈Si₀.₂O₂ and InGaAs₂(001), with two interfaces", "formula": "Ga24Hf36In24As40O102Si9", "method": "A stack is periodic, with two abrupt interfaces on InGaAs₂(001), and has no native oxide, interlayer, hydrogen or fixed charge. Both of the channel's faces end in Ga and In. The insulator has just enough extra anions to take the electrons of the faces' cut bonds. The channel is an unstrained, ordered cell of eight atoms, and not a random alloy. The insulator was melted and quenched between the faces by the learned potential PET-MAD, with every mass set to 25 u, under restraints that keep the channel whole, its back bonds free of anions, the anions apart and the film unpolarised. Then r²SCAN relaxed it for up to about eight steps at one k-point, with the channel's inner planes held, and lined up the two sides by the potentials at their atoms. The insulator's edges are medians over 6 cells of the glass alone, which PET-MAD quenched and r²SCAN relaxed. They are from PBE0 with 1/ε∞ of exact exchange, in one snapshot of PET-MAD's zero-point and 300 K vibrations. The channel's edges are HSE06's at r²SCAN's lattice, with the valence edge raised as spin–orbit coupling raises r²SCAN's. The code is our DFT code, but for the channel's lattice and spin–orbit shift and the glass's ε∞, which are VASP's.", "check_against_measurements": {"summary": "This method failed its check, against internal photoemission from one group on 12 channels and photoemission from seven groups on silicon. Between channels, a change in the insulator's conduction edge over the channel's valence edge was 0.68 eV off (root mean square), where 0.5 was allowed and predicting no change gives 0.70. A change of insulator was 0.69 eV off for electrons, against 0.64, and 0.87 for holes, against 0.92. Without silica, both were about twice as far off as predicting no change. Against internal photoemission, the conduction edges of insulators other than silica lay 0.5 eV too low on silicon, on average, and 0.5 eV too high on germanium. Barriers for holes were 0.7 eV too high on average, and Al₂O₃'s and HfO₂'s on silicon 0.9 to 2.3 eV too high. Nine of the alloy channels weren't compared, SiGe among them. The channel's gap, which the barrier for electrons subtracts, is unchecked, as are the density, the permittivity and the bonds.", "properties": {}}, "caveats": ["The potential feels no long-range field, and it sets where the ions near the interface end up, and so the interface's dipole. Melting eight pairs again in r²SCAN moved their mean barriers by up to 0.7 eV, and the standard errors leave that out.", "A stack has a gap if r²SCAN gives it over 0.3 eV at its one k-point. The others are averaged in, and the mean is unsound if they are the majority.", "By our own rule, a cell is partly crystallised if its cations' strongest Bragg peak is over half a perfect crystal's. Glassy ones have 0.15 to 0.4 of it, and some lie between.", "The hybrid's gaps of these glasses can miss those of real films by about 2 eV either way. Silica's is 9.9 eV against a measured 8.9 (Afanas'ev and Stesmans, 2000)."], "against_photoemission": "This very pair wasn't compared. In the check's HfO₂ on InGaAs₂, the insulator's conduction edge over the channel's valence edge is within 0.1 eV of one group's measured value, and the barrier for holes is 0.55 eV above what follows from that group's gap of the insulator. This design may miss by another amount.", "this_stack": {"electron_barrier_ev": 3.23, "hole_barrier_ev": 2.847, "r2scan_gap_at_one_k_point_ev": 1.285}, "mean_of_all_stacks": {"electron_barrier_ev": 3.099, "hole_barrier_ev": 2.979, "percent_with_a_gap": 100.0}, "partly_crystallised": false, "strongest_bragg_peak_of_the_cations": 0.217, "mean_atom_of_the_channel_faces": {"bonds_to_insulator_anions": 2.312, "bonds_to_insulator_cations": 0.25, "bonds_along_the_face": 0.0, "share_with_under_four_bonds": 0.062}, "largest_force_left_ev_angstrom": 0.049, "quench_ps": 13.8, "structure_from_learned_potential": {"lattice_angstrom": [[11.782, 0.0, 0.0], [0.0, 11.782, 0.0], [0.0, 0.0, 31.024]], "sites_fractional": [["Ga", 0.0138, 0.0014, 0.4855], ["In", 0.2548, 0.2391, 0.4818], ["Ga", 0.9928, 0.4939, 0.4604], ["In", 0.229, 0.7443, 0.4777], ["Ga", 0.5221, 0.0289, 0.4777], ["In", 0.7542, 0.2535, 0.4764], ["Ga", 0.5059, 0.4936, 0.4765], ["In", 0.7823, 0.7638, 0.4729], ["As", 0.1278, 0.3668, 0.4267], ["As", 0.3925, 0.132, 0.4289], ["As", 0.1172, 0.8817, 0.4277], ["As", 0.3855, 0.6286, 0.4338], ["As", 0.615, 0.373, 0.427], ["As", 0.8925, 0.122, 0.4333], ["As", 0.6233, 0.8803, 0.4323], ["As", 0.8878, 0.6319, 0.4183], ["Ga", 0.0019, 0.2475, 0.3814], ["In", 0.2559, 0.0044, 0.3813], ["Ga", 0.008, 0.7582, 0.3774], ["In", 0.2532, 0.503, 0.3807], ["Ga", 0.5005, 0.2519, 0.3793], ["In", 0.7557, 0.0041, 0.382], ["Ga", 0.5034, 0.7549, 0.3828], ["In", 0.7474, 0.4987, 0.3785], ["As", 0.1151, 0.125, 0.3323], ["As", 0.385, 0.375, 0.3323], ["As", 0.1151, 0.625, 0.3323], ["As", 0.385, 0.875, 0.3323], ["As", 0.6151, 0.125, 0.3323], ["As", 0.885, 0.375, 0.3323], ["As", 0.6151, 0.625, 0.3323], ["As", 0.885, 0.875, 0.3323], ["Ga", 0.0, 0.0, 0.2848], ["In", 0.25, 0.25, 0.2848], ["Ga", 0.0, 0.5, 0.2848], ["In", 0.25, 0.75, 0.2848], ["Ga", 0.5, 0.0, 0.2848], ["In", 0.75, 0.25, 0.2848], ["Ga", 0.5, 0.5, 0.2848], ["In", 0.75, 0.75, 0.2848], ["As", 0.1151, 0.375, 0.2374], ["As", 0.385, 0.125, 0.2374], ["As", 0.1151, 0.875, 0.2374], ["As", 0.385, 0.625, 0.2374], ["As", 0.6151, 0.375, 0.2374], ["As", 0.885, 0.125, 0.2374], ["As", 0.6151, 0.875, 0.2374], ["As", 0.885, 0.625, 0.2374], ["Ga", 0.0, 0.25, 0.1899], ["In", 0.25, 0.0, 0.1899], ["Ga", 0.0, 0.75, 0.1899], ["In", 0.25, 0.5, 0.1899], ["Ga", 0.5, 0.25, 0.1899], ["In", 0.75, 0.0, 0.1899], ["Ga", 0.5, 0.75, 0.1899], ["In", 0.75, 0.5, 0.1899], ["As", 0.1151, 0.125, 0.1424], ["As", 0.385, 0.375, 0.1424], ["As", 0.1151, 0.625, 0.1424], ["As", 0.385, 0.875, 0.1424], ["As", 0.6151, 0.125, 0.1424], ["As", 0.885, 0.375, 0.1424], ["As", 0.6151, 0.625, 0.1424], ["As", 0.885, 0.875, 0.1424], ["Ga", 0.0087, 0.9955, 0.0954], ["In", 0.2425, 0.2547, 0.0902], ["Ga", 0.0183, 0.4818, 0.0962], ["In", 0.2533, 0.7425, 0.0933], ["Ga", 0.4934, 0.0058, 0.0988], ["In", 0.7518, 0.2491, 0.0964], ["Ga", 0.4967, 0.4938, 0.0933], ["In", 0.7569, 0.7423, 0.0984], ["As", 0.129, 0.3899, 0.0365], ["As", 0.3788, 0.1113, 0.0454], ["As", 0.1146, 0.8643, 0.0435], ["As", 0.381, 0.6118, 0.0413], ["As", 0.6079, 0.3585, 0.047], ["As", 0.8994, 0.1328, 0.051], ["As", 0.6159, 0.8775, 0.0615], ["As", 0.8907, 0.6035, 0.0576], ["Ga", 0.9725, 0.2837, 0.0004], ["In", 0.2954, 0.9395, 0.0003], ["Ga", 0.006, 0.7068, 0.0077], ["In", 0.2586, 0.5748, 0.9658], ["Ga", 0.5242, 0.2012, 0.0009], ["In", 0.7543, 0.001, 0.0177], ["Ga", 0.5172, 0.7494, 0.0129], ["In", 0.7544, 0.4855, 0.0093], ["O", 0.9326, 0.6947, 0.6687], ["Hf", 0.5724, 0.2668, 0.6658], ["O", 0.8272, 0.9148, 0.6863], ["Hf", 0.7092, 0.9336, 0.7433], ["O", 0.8837, 0.0192, 0.6195], ["O", 0.1256, 0.4361, 0.6262], ["O", 0.9675, 0.2175, 0.9415], ["O", 0.5914, 0.881, 0.6425], ["O", 0.6682, 0.6646, 0.0033], ["O", 0.4655, 0.5511, 0.8057], ["Hf", 0.7157, 0.0094, 0.6441], ["O", 0.6208, 0.086, 0.9819], ["Hf", 0.6707, 0.0018, 0.9264], ["O", 0.5004, 0.2309, 0.5963], ["O", 0.4151, 0.0763, 0.772], ["O", 0.2469, 0.5515, 0.824], ["O", 0.6135, 0.1405, 0.5024], ["O", 0.9403, 0.0484, 0.8791], ["Hf", 0.1065, 0.0099, 0.8085], ["O", 0.8818, 0.7069, 0.9644], ["O", 0.6593, 0.295, 0.7178], ["O", 0.5416, 0.8656, 0.7506], ["Hf", 0.8037, 0.4786, 0.5373], ["Si", 0.7423, 0.7287, 0.9652], ["O", 0.8069, 0.5161, 0.654], ["Hf", 0.2206, 0.7159, 0.5992], ["Hf", 0.5263, 0.6993, 0.7871], ["Si", 0.7206, 0.3704, 0.7546], ["O", 0.0459, 0.8392, 0.8108], ["O", 0.9335, 0.8499, 0.4962], ["O", 0.7451, 0.9318, 0.8717], ["O", 0.068, 0.0211, 0.9463], ["O", 0.4612, 0.9465, 0.521], ["O", 0.0611, 0.6359, 0.5949], ["O", 0.2912, 0.4828, 0.7057], ["O", 0.8748, 0.4102, 0.4859], ["Hf", 0.8124, 0.0627, 0.8343], ["O", 0.8363, 0.6469, 0.5231], ["O", 0.8378, 0.2346, 0.8494], ["Hf", 0.401, 0.8295, 0.9032], ["O", 0.9097, 0.805, 0.5894], ["O", 0.8144, 0.1483, 0.5521], ["O", 0.6359, 0.3607, 0.7961], ["O", 0.6065, 0.7682, 0.5572], ["O", 0.6209, 0.5746, 0.507], ["O", 0.1721, 0.1472, 0.7808], ["O", 0.0031, 0.4935, 0.7016], ["Hf", 0.3728, 0.5808, 0.8678], ["O", 0.4278, 0.8381, 0.977], ["O", 0.4141, 0.4326, 0.5197], ["O", 0.2636, 0.9193, 0.9331], ["O", 0.8524, 0.7299, 0.8707], ["Hf", 0.9828, 0.7312, 0.54], ["O", 0.1647, 0.0064, 0.8669], ["O", 0.2897, 0.03, 0.7024], ["O", 0.0547, 0.568, 0.5095], ["O", 0.3791, 0.8226, 0.6914], ["O", 0.568, 0.8711, 0.9128], ["Hf", 0.1076, 0.4635, 0.5598], ["O", 0.0283, 0.3246, 0.8642], ["O", 0.2309, 0.4991, 0.9038], ["O", 0.6868, 0.5588, 0.5835], ["O", 0.0016, 0.0258, 0.5462], ["Hf", 0.5564, 0.766, 0.6872], ["O", 0.8361, 0.9188, 0.7883], ["O", 0.6631, 0.0462, 0.7968], ["O", 0.4745, 0.2329, 0.8442], ["O", 0.4312, 0.9555, 0.8563], ["O", 0.0575, 0.6432, 0.8464], ["Hf", 0.8848, 0.3488, 0.906], ["Hf", 0.8157, 0.6264, 0.7141], ["Hf", 0.986, 0.6789, 0.9072], ["O", 0.6525, 0.0471, 0.7024], ["O", 0.6937, 0.1797, 0.6325], ["Hf", 0.6511, 0.1844, 0.5644], ["O", 0.3731, 0.4277, 0.608], ["O", 0.3539, 0.3201, 0.7729], ["O", 0.1624, 0.3212, 0.5359], ["Hf", 0.5081, 0.9015, 0.578], ["Si", 0.9202, 0.0999, 0.5785], ["O", 0.6271, 0.1252, 0.8846], ["Hf", 0.1454, 0.1438, 0.5617], ["Si", 0.3794, 0.1658, 0.5908], ["O", 0.9649, 0.5036, 0.9007], ["O", 0.7284, 0.8644, 0.9699], ["O", 0.3582, 0.7514, 0.7754], ["O", 0.2843, 0.7506, 0.8612], ["O", 0.3278, 0.1579, 0.5426], ["O", 0.6249, 0.6392, 0.6554], ["O", 0.2765, 0.6453, 0.651], ["O", 0.0065, 0.2004, 0.5925], ["O", 0.4885, 0.6383, 0.7253], ["O", 0.6925, 0.6703, 0.9225], ["Hf", 0.4746, 0.3813, 0.808], ["Hf", 0.6709, 0.7715, 0.8725], ["O", 0.7057, 0.7581, 0.7221], ["O", 0.3844, 0.6582, 0.9271], ["Hf", 0.1925, 0.7308, 0.8077], ["Hf", 0.9789, 0.5365, 0.6402], ["Hf", 0.3186, 0.6509, 0.7123], ["O", 0.469, 0.6032, 0.5707], ["O", 0.4082, 0.0397, 0.6122], ["Hf", 0.9657, 0.2705, 0.8059], ["O", 0.1783, 0.3021, 0.7086], ["O", 0.1741, 0.6368, 0.7487], ["Hf", 0.2756, 0.3627, 0.6542], ["Hf", 0.2927, 0.1945, 0.7385], ["O", 0.5034, 0.7185, 0.8565], ["O", 0.4055, 0.2626, 0.6852], ["O", 0.8311, 0.0466, 0.9507], ["O", 0.8477, 0.3269, 0.767], ["Si", 0.1381, 0.9411, 0.9114], ["Si", 0.6777, 0.5268, 0.6355], ["O", 0.1778, 0.0233, 0.6036], ["O", 0.269, 0.2211, 0.6158], ["O", 0.1565, 0.774, 0.537], ["O", 0.9314, 0.4607, 0.5794], ["O", 0.1333, 0.8345, 0.6422], ["Hf", 0.1366, 0.4616, 0.7365], ["O", 0.0674, 0.8252, 0.9076], ["O", 0.9554, 0.1008, 0.797], ["O", 0.2567, 0.5629, 0.5602], ["O", 0.6892, 0.7352, 0.8092], ["O", 0.0776, 0.4085, 0.7931], ["O", 0.6365, 0.0156, 0.5822], ["O", 0.1407, 0.104, 0.4963], ["O", 0.7171, 0.3638, 0.9074], ["Hf", 0.8927, 0.7678, 0.8094], ["Hf", 0.3664, 0.9225, 0.7472], ["O", 0.4695, 0.4322, 0.8741], ["Hf", 0.2778, 0.9502, 0.6429], ["Hf", 0.511, 0.0748, 0.8266], ["Hf", 0.9564, 0.8547, 0.6449], ["O", 0.702, 0.3405, 0.5384], ["O", 0.7272, 0.5027, 0.7398], ["Si", 0.9513, 0.0811, 0.9289], ["Si", 0.3814, 0.4976, 0.5642], ["Hf", 0.1105, 0.4794, 0.8563], ["O", 0.0943, 0.6436, 0.9648], ["O", 0.221, 0.906, 0.7796], ["O", 0.3511, 0.8305, 0.6004], ["O", 0.8702, 0.3848, 0.9743], ["O", 0.9081, 0.6575, 0.7642], ["O", 0.4898, 0.2706, 0.9509], ["Hf", 0.5669, 0.2956, 0.8975], ["O", 0.6046, 0.4155, 0.6418], ["Si", 0.5943, 0.635, 0.5535]]}, "structure_after_r2scan": {"lattice_angstrom": [[11.782, 0.0, 0.0], [0.0, 11.782, 0.0], [0.0, 0.0, 31.024]], "sites_fractional": [["Ga", 0.0086, 0.0039, 0.4813], ["In", 0.247, 0.2425, 0.4814], ["Ga", 0.9829, 0.4953, 0.4601], ["In", 0.242, 0.7645, 0.4776], ["Ga", 0.5093, 0.0322, 0.4766], ["In", 0.7538, 0.2516, 0.4786], ["Ga", 0.5015, 0.4946, 0.4767], ["In", 0.7764, 0.7685, 0.471], ["As", 0.1212, 0.3697, 0.4267], ["As", 0.3853, 0.1373, 0.4275], ["As", 0.1167, 0.8832, 0.4259], ["As", 0.3861, 0.6338, 0.4336], ["As", 0.6128, 0.3709, 0.4285], ["As", 0.8889, 0.1262, 0.4313], ["As", 0.617, 0.8837, 0.4321], ["As", 0.8818, 0.6341, 0.4172], ["Ga", 0.0006, 0.2484, 0.3807], ["In", 0.2554, 0.0055, 0.3805], ["Ga", 0.0074, 0.7566, 0.3773], ["In", 0.2527, 0.5041, 0.3818], ["Ga", 0.5006, 0.2527, 0.3793], ["In", 0.7537, 0.0035, 0.3819], ["Ga", 0.5038, 0.7552, 0.3823], ["In", 0.7436, 0.4955, 0.3792], ["As", 0.1151, 0.125, 0.3323], ["As", 0.385, 0.375, 0.3323], ["As", 0.1151, 0.625, 0.3323], ["As", 0.385, 0.875, 0.3323], ["As", 0.6151, 0.125, 0.3323], ["As", 0.885, 0.375, 0.3323], ["As", 0.6151, 0.625, 0.3323], ["As", 0.885, 0.875, 0.3323], ["Ga", 0.0, 0.0, 0.2848], ["In", 0.25, 0.25, 0.2848], ["Ga", 0.0, 0.5, 0.2848], ["In", 0.25, 0.75, 0.2848], ["Ga", 0.5, 0.0, 0.2848], ["In", 0.75, 0.25, 0.2848], ["Ga", 0.5, 0.5, 0.2848], ["In", 0.75, 0.75, 0.2848], ["As", 0.1151, 0.375, 0.2374], ["As", 0.385, 0.125, 0.2374], ["As", 0.1151, 0.875, 0.2374], ["As", 0.385, 0.625, 0.2374], ["As", 0.6151, 0.375, 0.2374], ["As", 0.885, 0.125, 0.2374], ["As", 0.6151, 0.875, 0.2374], ["As", 0.885, 0.625, 0.2374], ["Ga", 0.0, 0.25, 0.1899], ["In", 0.25, 0.0, 0.1899], ["Ga", 0.0, 0.75, 0.1899], ["In", 0.25, 0.5, 0.1899], ["Ga", 0.5, 0.25, 0.1899], ["In", 0.75, 0.0, 0.1899], ["Ga", 0.5, 0.75, 0.1899], ["In", 0.75, 0.5, 0.1899], ["As", 0.1151, 0.125, 0.1424], ["As", 0.385, 0.375, 0.1424], ["As", 0.1151, 0.625, 0.1424], ["As", 0.385, 0.875, 0.1424], ["As", 0.6151, 0.125, 0.1424], ["As", 0.885, 0.375, 0.1424], ["As", 0.6151, 0.625, 0.1424], ["As", 0.885, 0.875, 0.1424], ["Ga", 0.0062, 0.9981, 0.0944], ["In", 0.2406, 0.2571, 0.0896], ["Ga", 0.0146, 0.4855, 0.0948], ["In", 0.2502, 0.7446, 0.0925], ["Ga", 0.4922, 0.0072, 0.0979], ["In", 0.7511, 0.2503, 0.0953], ["Ga", 0.4949, 0.4964, 0.0928], ["In", 0.7528, 0.7467, 0.0979], ["As", 0.1255, 0.3924, 0.0346], ["As", 0.3763, 0.1143, 0.0448], ["As", 0.1088, 0.8655, 0.0422], ["As", 0.3771, 0.6138, 0.0399], ["As", 0.6057, 0.3617, 0.0459], ["As", 0.8982, 0.1353, 0.0477], ["As", 0.6144, 0.8812, 0.059], ["As", 0.8854, 0.6079, 0.056], ["Ga", 0.9674, 0.2886, 0.9968], ["In", 0.2882, 0.9441, 0.9999], ["Ga", 0.9977, 0.7093, 0.0042], ["In", 0.249, 0.5805, 0.9639], ["Ga", 0.5188, 0.2082, 0.9994], ["In", 0.7498, 0.006, 0.0136], ["Ga", 0.5109, 0.7543, 0.0112], ["In", 0.7491, 0.4915, 0.0071], ["O", 0.9093, 0.7073, 0.6633], ["Hf", 0.5629, 0.2666, 0.6671], ["O", 0.8057, 0.9352, 0.6817], ["Hf", 0.6885, 0.9577, 0.7381], ["O", 0.8601, 0.0265, 0.6118], ["O", 0.1139, 0.4431, 0.6248], ["O", 0.9577, 0.2244, 0.9374], ["O", 0.5754, 0.8869, 0.6387], ["O", 0.6605, 0.6698, 0.0], ["O", 0.4538, 0.5631, 0.803], ["Hf", 0.6959, 0.0214, 0.6386], ["O", 0.6143, 0.0929, 0.9795], ["Hf", 0.6596, 0.0118, 0.9233], ["O", 0.4822, 0.2385, 0.5955], ["O", 0.396, 0.0885, 0.7708], ["O", 0.2369, 0.5585, 0.8213], ["O", 0.594, 0.1495, 0.5001], ["O", 0.9342, 0.0573, 0.8732], ["Hf", 0.0855, 0.0207, 0.8093], ["O", 0.872, 0.7111, 0.9615], ["O", 0.6534, 0.3064, 0.7167], ["O", 0.5242, 0.8828, 0.7467], ["Hf", 0.7897, 0.487, 0.5362], ["Si", 0.7334, 0.7345, 0.9621], ["O", 0.7962, 0.5164, 0.6535], ["Hf", 0.207, 0.7216, 0.5981], ["Hf", 0.5099, 0.7133, 0.7859], ["Si", 0.7107, 0.3851, 0.7537], ["O", 0.024, 0.8517, 0.809], ["O", 0.9306, 0.8517, 0.4915], ["O", 0.7325, 0.9428, 0.8675], ["O", 0.0569, 0.0294, 0.9431], ["O", 0.4407, 0.9429, 0.5167], ["O", 0.0492, 0.6416, 0.5927], ["O", 0.2792, 0.4954, 0.7044], ["O", 0.8634, 0.4129, 0.4859], ["Hf", 0.7947, 0.0772, 0.8308], ["O", 0.8265, 0.6533, 0.5216], ["O", 0.8273, 0.2456, 0.8473], ["Hf", 0.3902, 0.8374, 0.9017], ["O", 0.907, 0.8161, 0.5845], ["O", 0.7938, 0.1556, 0.5437], ["O", 0.6223, 0.3742, 0.7941], ["O", 0.591, 0.7749, 0.5562], ["O", 0.6134, 0.5787, 0.5076], ["O", 0.1488, 0.1626, 0.7813], ["O", 0.9972, 0.5091, 0.6995], ["Hf", 0.3601, 0.5904, 0.8656], ["O", 0.4205, 0.8445, 0.9759], ["O", 0.4034, 0.4368, 0.5185], ["O", 0.2544, 0.9266, 0.9322], ["O", 0.8409, 0.741, 0.8662], ["Hf", 0.978, 0.7345, 0.5362], ["O", 0.1585, 0.0127, 0.8654], ["O", 0.2685, 0.0411, 0.7014], ["O", 0.0425, 0.57, 0.5087], ["O", 0.361, 0.8357, 0.6897], ["O", 0.5568, 0.8807, 0.9108], ["Hf", 0.0946, 0.4666, 0.5591], ["O", 0.0194, 0.3314, 0.8621], ["O", 0.2231, 0.5063, 0.9015], ["O", 0.6728, 0.5667, 0.5847], ["O", 0.9846, 0.0348, 0.5409], ["Hf", 0.5414, 0.7784, 0.6856], ["O", 0.814, 0.9363, 0.7826], ["O", 0.6458, 0.0671, 0.7922], ["O", 0.4604, 0.245, 0.8427], ["O", 0.4224, 0.9638, 0.8535], ["O", 0.0523, 0.6522, 0.8449], ["Hf", 0.875, 0.3583, 0.9033], ["Hf", 0.7914, 0.644, 0.709], ["Hf", 0.9733, 0.6892, 0.9029], ["O", 0.6247, 0.0704, 0.6953], ["O", 0.6819, 0.1924, 0.627], ["Hf", 0.6283, 0.1989, 0.5617], ["O", 0.3605, 0.4338, 0.6068], ["O", 0.3378, 0.3313, 0.7721], ["O", 0.1481, 0.3245, 0.5344], ["Hf", 0.4892, 0.908, 0.5754], ["Si", 0.8988, 0.1083, 0.5715], ["O", 0.6178, 0.1362, 0.881], ["Hf", 0.1277, 0.1496, 0.5595], ["Si", 0.3615, 0.1738, 0.5907], ["O", 0.9531, 0.5132, 0.8965], ["O", 0.7208, 0.871, 0.9652], ["O", 0.3435, 0.7659, 0.7739], ["O", 0.2727, 0.7609, 0.8587], ["O", 0.3131, 0.1629, 0.5421], ["O", 0.6274, 0.6457, 0.6598], ["O", 0.2711, 0.6544, 0.6488], ["O", 0.9839, 0.2086, 0.5866], ["O", 0.4741, 0.6523, 0.7233], ["O", 0.6829, 0.6772, 0.9192], ["Hf", 0.4611, 0.393, 0.8064], ["Hf", 0.6591, 0.7815, 0.8706], ["O", 0.6885, 0.7813, 0.7198], ["O", 0.372, 0.6679, 0.9249], ["Hf", 0.176, 0.7446, 0.8065], ["Hf", 0.9651, 0.5446, 0.6385], ["Hf", 0.3047, 0.6629, 0.7109], ["O", 0.4553, 0.6094, 0.5691], ["O", 0.3897, 0.0468, 0.6112], ["Hf", 0.9577, 0.2794, 0.8035], ["O", 0.1646, 0.3144, 0.7077], ["O", 0.1606, 0.651, 0.7475], ["Hf", 0.2641, 0.3716, 0.6537], ["Hf", 0.2738, 0.2053, 0.7388], ["O", 0.4911, 0.7294, 0.8545], ["O", 0.3933, 0.27, 0.6846], ["O", 0.8215, 0.0547, 0.945], ["O", 0.8374, 0.3415, 0.7664], ["Si", 0.1299, 0.9481, 0.9098], ["Si", 0.6659, 0.5298, 0.6365], ["O", 0.1556, 0.0326, 0.6037], ["O", 0.2519, 0.2297, 0.6153], ["O", 0.1513, 0.7782, 0.5343], ["O", 0.9175, 0.4681, 0.5782], ["O", 0.1174, 0.8397, 0.6401], ["Hf", 0.1257, 0.4747, 0.7358], ["O", 0.0575, 0.8338, 0.9051], ["O", 0.9359, 0.111, 0.7928], ["O", 0.2438, 0.5665, 0.5584], ["O", 0.6741, 0.75, 0.8067], ["O", 0.0646, 0.4208, 0.7916], ["O", 0.6138, 0.0267, 0.5779], ["O", 0.1342, 0.1061, 0.4942], ["O", 0.7068, 0.3733, 0.9056], ["Hf", 0.8673, 0.7861, 0.804], ["Hf", 0.3468, 0.9352, 0.746], ["O", 0.4597, 0.444, 0.8721], ["Hf", 0.2596, 0.9588, 0.6419], ["Hf", 0.4961, 0.0878, 0.8247], ["Hf", 0.9408, 0.8663, 0.6406], ["O", 0.685, 0.351, 0.5373], ["O", 0.715, 0.517, 0.7386], ["Si", 0.9424, 0.0888, 0.9237], ["Si", 0.3684, 0.5027, 0.5628], ["Hf", 0.1016, 0.4866, 0.8545], ["O", 0.0855, 0.6508, 0.9609], ["O", 0.2009, 0.919, 0.7787], ["O", 0.3341, 0.8403, 0.5982], ["O", 0.8662, 0.3925, 0.9717], ["O", 0.8882, 0.6806, 0.7578], ["O", 0.4829, 0.2775, 0.9493], ["Hf", 0.5562, 0.307, 0.8956], ["O", 0.5897, 0.4202, 0.6425], ["Si", 0.5821, 0.641, 0.5535]]}, "definitions": "The barrier for holes is the channel's valence edge less the insulator's, and that for electrons is the insulator's conduction edge less the channel's. By our own rule, the glass's valence edge passes over one filled level for every 20 anions, which in oxides usually puts it 0.2 to 0.7 eV under the highest, and with nitrogen can put it further. Its conduction edge passes over up to as many empty levels that are spread over fewer than ten atoms.", "run_times": ["r²SCAN and HSE06 on the channel's crystal in our DFT code (8 atoms): 279 s on 16 vCPUs (AMD EPYC).", "melt, quench and vibrations of the glass with PET-MAD, 6 runs (105 atoms): 2,193 to 2,435 s each on 4 vCPUs (AMD EPYC).", "r²SCAN relaxation of the glass in our DFT code, 6 runs (105 atoms): 224 to 977 s each on 16 vCPUs (AMD EPYC, Intel Xeon).", "levels of the glass in our DFT code, once with HSE06 and twice with dielectric-dependent PBE0, 6 runs (105 atoms): 405 to 776 s each on 16 vCPUs (AMD EPYC, Intel Xeon).", "melt and quench of the insulator on the channel with PET-MAD, 10 runs (235 atoms): 498 to 1,116 s each on 16 vCPUs (AMD EPYC, Intel Xeon).", "r²SCAN relaxation of the stack in our DFT code, 10 runs (235 atoms): 388 to 716 s each on 16 vCPUs (Intel Xeon)."]}